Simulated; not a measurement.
{"formula": "NaPbBiBr6", "space_group": "P-31c", "property": "orbital make-up of the electronic states", "method": {"name": "r²SCAN+rVV10, with Löwdin's projections of the states", "program": "our DFT code", "known_error": "In our tests on 61 crystals, our DFT code and VASP agreed within 0.05 eV on a centre and 1 point on a share nine times in ten, but another choice of orbitals often changes a share by 10 to 60% of itself, and typically moves a centre by 0.1 eV, or by 0.3 for an early metal's d and 0.7 for a metal's p."}, "notes": ["Our DFT code projects the states on free atoms' orbitals, made orthogonal by Löwdin's method, and our own script averages over energy, so counts and shares are approximate.", "A shell's centre is the mean energy of the middle 80% of its filled states, over all its element's atoms, and its marks are the means around their 10% and 90% points. Its count includes its share of the bonds, so a formally empty shell has one too.", "Energies are from the valence-band top, and states are counted down to −17 eV. A shell may have gaps between its marks, so its centre is a mean and needn't be a level. Weight in a distant band can pull a mark far out, and the centre too.", "The shares of the highest filled and the lowest empty state are means over any states that are degenerate with them. Those within 0.3 eV can differ, since a flatter band nearby can outweigh that state.", "The rest of the states lies in shells that aren't named, such as most elements' outer s, or in no orbital, as between the atoms. Most metals' empty p shells aren't projected on, so their neighbours' counts and shares take in part of that weight.", "These states are calculated without spin–orbit coupling, which would split Bi 6p, Br 4p and Pb 6p.", "The remaining notes are on the crystal's structure and ground state.", "Without spin–orbit coupling, the gap in r²SCAN+rVV10 of a compound of Pb, Bi or Po can be far wider than the real one, as it is in PbTe and Bi₂Te₃.", "With spin–orbit coupling a gap in r²SCAN+rVV10 is usually too narrow, so it needn't be nearer the real one than the gap without."], "structure": {"cell": {"a": 7.385, "c": 12.868}, "sites": [["Na", "2b", 0, 0, 0], ["Pb", "2c", "1/3", "2/3", 0.25], ["Bi", "2d", "2/3", "1/3", 0.25], ["Br", "12i", 0.0162, 0.3507, 0.6205]], "relaxed_in": "r²SCAN+rVV10", "starting_structure": "a calculated one from the Alexandria database"}, "values": {"filled_shells": {"Pb 6s": {"electrons_per_atom": 2.0, "centre_eV": -6.26, "lower_mark_eV": -7.5, "upper_mark_eV": -0.3}, "Pb 6p": {"electrons_per_atom": 1.4, "centre_eV": null, "lower_mark_eV": null, "upper_mark_eV": -1.7}, "Bi 6s": {"electrons_per_atom": 2.0, "centre_eV": -9.45, "lower_mark_eV": -12.7, "upper_mark_eV": -2.9}, "Bi 6p": {"electrons_per_atom": 2.0, "centre_eV": null, "lower_mark_eV": null, "upper_mark_eV": -2.6}, "Br 4p": {"electrons_per_atom": 5.4, "centre_eV": -1.57, "lower_mark_eV": -3.2, "upper_mark_eV": -0.5}}, "shares_within_0.3_eV_of_the_valence_band_top_percent": {"Br 4p": 82, "Pb 6s": 15, "Bi 6s": 2, "the rest": 1}, "shares_within_0.3_eV_of_the_conduction_band_bottom_percent": {"Bi 6p": 41, "Pb 6p": 26, "Br 4p": 15, "the rest": 18}, "shares_of_the_highest_filled_state_percent": {"Br 4p": 83, "Pb 6s": 11, "Bi 6s": 5, "the rest": 1}, "shares_of_the_lowest_empty_state_percent": {"Bi 6p": 38, "Pb 6p": 28, "Br 4p": 11, "the rest": 23}}, "ground_state": {"method": "r²SCAN+rVV10", "program": "our DFT code", "energy_above_hull_meV_per_atom": 27, "magnetic_order": "none"}, "notes_on_the_results": {"notes": ["Part of Pb 6p lies far down, among the s bands, which pull its lower mark down to −14.0 eV, and can pull its centre too, which comes out at −3.72 eV, so neither is given as a value.", "Part of Bi 6p lies far down, among the s bands, which pull its lower mark down to −12.6 eV, and can pull its centre too, which comes out at −4.05 eV, so neither is given as a value."]}, "run_times": {"this_property": ["Our DFT code, r²SCAN+rVV10 single point with density of states (18 atoms, 48 k-points, 405-point k-mesh for the density of states): 37 s on 16 vCPUs (Intel Xeon)."]}}